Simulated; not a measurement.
{"formula": "K3Ac2InS6", "space_group": "C2/m", "property": "refractive index and optical absorption", "method": {"name": "r²SCAN+rVV10 by independent particles, moved to HSE06's gap, without excitons, local fields, phonons or spin–orbit coupling", "program": "dft", "known_error": "In our tests on 54 crystals with direct gaps over 1.2 eV, it missed the refractive index measured below the gap by 3% on average, while Abbe numbers were about a quarter too high, and absorption near the edge was often only half the measured."}, "notes": ["The onsets share the error of HSE06's gap. In our tests on 150 semiconductors to which it gave 1 to 4 eV, HSE06 missed the measured gap by 0.3 eV on average, and was up to about 1 eV too narrow in ionic ones.", "The remaining notes are on the crystal's structure and ground state.", "The gap in r²SCAN+rVV10 is typically 20 to 30% too narrow, by our tests."], "caution": "Some of these results are doubtful; see the notes after them.", "structure": {"cell": {"a": 7.322, "b": 12.692, "c": 7.745, "beta": 108.45}, "sites": [["K", "2a", 0, 0, 0], ["K", "4g", 0, 0.3329, 0], ["In", "2d", 0, 0.5, 0.5], ["Ac", "4h", 0, 0.1667, 0.5], ["S", "4i", 0.2651, 0, 0.7103], ["S", "8j", 0.2245, 0.3463, 0.7127]], "relaxed_in": "r²SCAN+rVV10", "starting_structure": "a calculated one from the Alexandria database"}, "values": {"refractive_index_at_long_wavelengths": 2.16, "electronic_permittivity": 4.67, "refractive_index_at_589_nm": 2.28, "refractive_index_at_589_nm_by_polarisation": {"perpendicular to the ab plane": 2.18, "along b": 2.33, "along a": 2.33}, "birefringence_at_long_wavelengths": 0.105, "birefringence_at_589_nm": 0.147, "abbe_number": 11, "onset_of_direct_absorption_at_1_per_μm_eV": 3.0, "onset_above_band_gap_eV": 0.02, "onset_of_direct_absorption_at_10_per_μm_eV": 3.24, "direct_absorption_at_589_nm_per_μm": 0, "efficiency_of_an_ideal_solar_cell_0.5_μm_thick_by_direct_absorption_percent": 4.5}, "ground_state": {"method": "r²SCAN+rVV10", "program": "dft", "energy_above_hull_meV_per_atom": 60, "magnetic_order": "none"}, "notes_on_the_results": {"notes": ["Every transition is moved up by 0.57 eV, which makes the least direct gap 2.98 eV, as in HSE06. That is also its band gap.", "The transition across r²SCAN+rVV10's least direct gap, at Γ, is allowed: its Kane energy 2|p|²/m is 2.77 eV, as a mean over polarisations. That is summed over the 2 transitions within about 0.03 eV of the lowest.", "Some polarisation reaches 1 per μm at 2.99 eV, and at 3.18 eV all of them do, a spread of 0.19 eV. The first polarisation lies along a and the last perpendicular to the ab plane, 89° apart.", "Up to 10 eV, the mean ε₂, smoothed by 0.1 eV, has peaks of 3.0 at 3.4 eV, 5.0 at 5.2 eV, 7.6 at 6.3 eV and 6.5 at 7.4 eV.", "Sunlight (AM1.5G) offers 2.0 mA/cm² above the band gap of 2.98 eV, of which a film 500 nm thick on a mirror, with no reflection at its front, absorbs 1.8. With only the radiative loss of a perfect absorber with that gap, a film's efficiency would be 4.5%.", "Spin–orbit coupling, which is left out, narrows the least direct gap by 0.08 eV, and may move the onsets by as much."]}, "run_times": {"this_property": ["HSE06 single point with band energies (12 atoms, 30 k-points, bands at 7 k-points): 33 s on 16 vCPUs (Intel Xeon).", "r²SCAN+rVV10 single point with independent-particle optics, 2 runs (12 atoms, 60 k-points): 57 s (1 k-point for the optics, 47 empty bands) and 17 min (85 empty bands, k·p interpolation between the k-points) on 4 vCPUs (Intel Xeon).", "Together these used 80 vCPU-minutes."]}}